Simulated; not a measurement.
{"material": "amorphous SiO₂/largely crystalline HfO₂ with an oxide layer of 75% In and 25% Lu", "family": "dipole layers between amorphous silica and largely crystalline hafnia", "design": {"dopant": "In", "codopant": "Lu", "share": 25}, "added_cations_1e14_per_cm2": {"In": 5.44, "Lu": 1.81}, "method": "Learned potentials made this structure. NEP89 quenched the two films, and PET-MAD relaxed them, and then, with every mass set to 25 u, melted the middle of the stack at 5000 K, held it at 3200 K for 4.5 ps, cooled it to 1400 K in 9 ps and then to 100 K, and relaxed it. r²SCAN at 500 eV (PAW, Γ point, dipole correction) then relaxed it for up to 12 steps, towards 0.12 eV/Å. Atoms tagged 0 stayed where the potentials put them, and those tagged 2 moved as one body. The undoped stacks' and crystalline oxides' values were calculated beforehand in the DFT code, with the same PAW files. A threshold shift is the vacuum step of a blank, which is the same stack with a layer of HfO₂, less this stack's.", "check_against_measurements": "This method missed its check: for six elements, differences between mean shifts were 0.32 V off, where 0.25 was allowed and predicting no change gives 0.44. That supports a large change's direction, and not its size. The other quantities are unchecked. No measured shift was compared for In. No measured shift was compared for Lu.", "limits": "There is no silicon channel, gate metal or fixed charge, and the layer was put at the interface by hand. The potentials have no explicit long-range electrostatics. PET-MAD's energies favour large dipoles more than r²SCAN's do, so it probably exaggerates differences between layers. The slab's free faces can set its gap. The melt's height is fixed by an assumed volume for each oxide, which the added thickness mostly repeats.", "note": "This is one small glass. Its step scatters from glass to glass by 0.6 to 1.2 V, depending on the layer, so only the mean of many is a prediction. A state's shares are as the DFT code divides it among the atoms, and another division would give other shares.", "zero_of_the_shifts": "The blank only adds HfO₂ to HfO₂, which should shift nothing, yet its vacuum step lies 0.26 ± 0.05 V from that of the stack with no layer, for an unknown cause. So the zero of these shifts is unsure by about that much, and those from the blank were mostly more negative than the measured ones. This layer's mean shift is negative from the blank and positive from the stack with no layer, so the calculation doesn't show which way it moves a threshold.", "threshold_shift_of_all_cells_V": {"mean": -0.205, "standard_error": 0.072, "cells": 127, "mean_from_the_stack_with_no_layer": 0.057}, "r2SCAN": {"vacuum_step_hafnia_less_silica_eV": -0.669, "slab_gap_eV": 2.526, "highest_filled_state_shares": {"Si": 0.0, "O": 0.94, "Hf": 0.05, "Lu": 0.01, "In": 0.0}, "lowest_empty_state_shares": {"Si": 0.05, "O": 0.57, "Hf": 0.01, "Lu": 0.01, "In": 0.37}, "threshold_shift_V": -1.732, "largest_force_left_eV_per_angstrom": 0.222, "dopants": {"In": {"effective_coordination_number": 4.39, "oxygen_bond_angstrom": 2.089, "share_of_its_oxygens_on_Si": 0.52, "share_of_its_oxygens_on_Hf": 0.52}, "Lu": {"effective_coordination_number": 4.87, "oxygen_bond_angstrom": 2.204, "share_of_its_oxygens_on_Si": 0.42, "share_of_its_oxygens_on_Hf": 0.67}}, "Si_O_Si_bridges": 42, "oxygens_on_one_Si": 12, "O_O_bonds": 0}, "structure_from_the_learned_potentials": {"cell_angstrom": [10.5, 10.5, 29.0], "elements": "Si O O O O O Si Si Si O O Si O O O O Si O Si O O Si Si O O O Si O O Si O O Si Si O Si O Si O O Si Si Si O O O O O Si O O O O O O O O O Si O O O Si O Si O Si O O O Si O Hf Hf Hf O O O O O O O O O O O O Hf Hf Hf O O Hf Hf Hf O Hf Hf O Hf Hf O O O O O Hf O O O Hf Hf O Hf O O O Hf O Hf O O O O O O O O Hf O O O O O O Hf Hf Hf O Hf O O O O O O Lu O O O In O O O O O In In O O In In Lu In", "tags": "11100010111010010101100000010100011110001100100101010010101101101001010122221122211221111112112221212121112211112111221221111222221221212221112211111111111111111111", "positions_angstrom": [[10.33, 7.373, 12.134], [9.29, 5.18, 9.836], [4.842, 9.842, 10.141], [1.648, 9.165, 5.63], [3.771, 7.743, 5.252], [7.476, 1.032, 5.893], [3.956, 3.5, 12.603], [8.667, 5.42, 8.307], [1.057, 2.642, 12.48], [0.776, 1.027, 12.417], [7.079, 3.842, 10.021], [5.131, 8.196, 6.04], [0.367, 8.887, 12.065], [7.151, 5.95, 8.187], [3.136, 3.356, 7.196], [8.76, 7.467, 11.565], [9.757, 3.975, 6.284], [10.352, 6.848, 13.655], [4.71, 3.02, 7.168], [5.042, 3.104, 11.461], [1.508, 4.428, 9.349], [0.182, 9.459, 6.246], [2.316, 7.725, 5.949], [6.136, 0.165, 7.916], [9.752, 8.157, 5.909], [8.655, 4.036, 7.473], [6.038, 0.501, 6.356], [4.217, 6.876, 14.919], [9.465, 2.635, 5.479], [0.357, 4.843, 10.439], [4.958, 1.707, 6.23], [1.26, 6.576, 5.53], [10.224, 6.617, 6.094], [3.687, 8.963, 10.862], [5.173, 9.686, 14.553], [5.916, 2.754, 10.126], [4.22, 10.328, 17.056], [5.891, 5.716, 7.198], [1.317, 1.88, 8.497], [0.708, 3.971, 7.001], [6.221, 10.38, 9.508], [6.69, 9.169, 14.095], [0.189, 0.71, 8.656], [9.818, 6.382, 7.666], [6.596, 5.137, 13.07], [0.458, 9.828, 7.822], [9.933, 0.17, 5.531], [7.017, 9.388, 12.498], [9.016, 1.282, 6.247], [0.159, 3.57, 11.428], [6.062, 6.858, 6.024], [10.455, 0.252, 10.166], [9.345, 1.273, 7.868], [4.539, 5.926, 8.089], [3.478, 7.652, 9.894], [2.402, 7.455, 7.559], [9.873, 7.112, 16.217], [9.585, 5.311, 5.356], [0.904, 10.272, 11.397], [3.702, 5.084, 12.87], [4.741, 8.423, 7.61], [3.973, 8.417, 12.322], [10.454, 6.036, 15.102], [5.104, 2.772, 8.712], [7.373, 8.388, 11.276], [5.697, 9.625, 5.533], [1.774, 3.389, 8.066], [0.612, 6.26, 11.214], [5.662, 4.224, 6.598], [4.238, 3.018, 14.16], [3.788, 7.325, 8.366], [7.391, 9.281, 9.919], [4.414, 4.563, 23.308], [7.914, 9.815, 23.326], [6.164, 1.898, 22.211], [7.914, 0.783, 21.933], [2.714, 7.488, 20.079], [6.316, 9.82, 19.564], [6.166, 8.521, 23.695], [4.415, 3.31, 21.723], [7.918, 8.565, 21.74], [6.277, 5.164, 16.351], [2.081, 8.767, 15.649], [6.162, 5.71, 23.74], [6.161, 0.464, 23.747], [6.553, 1.272, 10.26], [6.106, 2.242, 20.159], [2.401, 6.218, 18.544], [4.617, 8.883, 19.66], [5.909, 6.324, 18.16], [5.834, 7.157, 20.029], [4.414, 0.782, 21.926], [9.531, 6.437, 18.247], [1.011, 3.411, 19.546], [4.413, 9.817, 23.323], [0.914, 0.784, 21.926], [0.914, 4.564, 23.313], [7.895, 3.195, 19.592], [4.416, 8.562, 21.739], [3.928, 8.6, 15.94], [7.912, 4.562, 23.311], [9.306, 4.878, 15.103], [2.664, 0.467, 23.744], [2.567, 1.343, 15.863], [2.972, 10.056, 19.581], [0.658, 5.181, 18.576], [2.666, 7.153, 22.22], [9.66, 3.271, 23.686], [7.791, 2.198, 17.843], [8.677, 9.682, 17.661], [4.398, 3.368, 19.652], [1.066, 9.165, 19.663], [9.667, 8.523, 23.696], [8.149, 8.999, 19.539], [9.735, 2.482, 20.05], [9.781, 9.962, 20.061], [7.914, 6.038, 21.928], [9.663, 1.901, 22.215], [7.638, 7.308, 18.051], [9.665, 7.154, 22.221], [2.666, 5.711, 23.741], [4.325, 2.51, 17.822], [1.082, 10.383, 17.989], [9.504, 7.352, 20.023], [2.648, 2.116, 19.957], [2.665, 3.271, 23.678], [0.909, 3.311, 21.729], [9.665, 0.466, 23.747], [2.664, 1.9, 22.209], [7.913, 3.311, 21.726], [6.426, 1.686, 15.65], [9.664, 5.711, 23.741], [0.916, 6.036, 21.927], [6.691, 7.56, 14.264], [0.914, 8.561, 21.739], [8.106, 0.642, 16.488], [0.914, 9.818, 23.322], [6.165, 7.153, 22.219], [6.163, 3.269, 23.68], [2.778, 0.992, 17.969], [8.573, 4.799, 18.716], [5.979, 4.475, 18.977], [4.415, 6.036, 21.922], [2.664, 8.523, 23.693], [0.776, 3.208, 13.938], [2.601, 2.814, 12.027], [0.222, 9.229, 16.458], [4.43, 7.8, 17.848], [2.389, 9.962, 10.859], [9.927, 0.839, 15.816], [4.993, 6.746, 12.913], [2.793, 4.674, 19.806], [3.778, 5.399, 17.369], [1.287, 2.614, 17.75], [7.795, 9.856, 14.989], [6.324, 7.14, 11.137], [6.141, 3.215, 16.991], [7.503, 5.725, 14.811], [1.402, 5.476, 15.502], [0.889, 7.762, 18.183], [4.492, 1.147, 15.192], [7.444, 5.344, 11.248], [3.41, 5.014, 15.254], [0.78, 2.365, 15.747]]}, "structure_after_r2SCAN": {"cell_angstrom": [10.5, 10.5, 29.0], "elements": "Si O O O O O Si Si Si O O Si O O O O Si O Si O O Si Si O O O Si O O Si O O Si Si O Si O Si O O Si Si Si O O O O O Si O O O O O O O O O Si O O O Si O Si O Si O O O Si O Hf Hf Hf O O O O O O O O O O O O Hf Hf Hf O O Hf Hf Hf O Hf Hf O Hf Hf O O O O O Hf O O O Hf Hf O Hf O O O Hf O Hf O O O O O O O O Hf O O O O O O Hf Hf Hf O Hf O O O O O O Lu O O O In O O O O O In In O O In In Lu In", "tags": "11100010111010010101100000010100011110001100100101010010101101101001010122221122211221111112112221212121112211112111221221111222221221212221112211111111111111111111", "positions_angstrom": [[10.413, 7.493, 12.011], [9.342, 5.198, 9.826], [4.885, 9.876, 10.14], [1.648, 9.165, 5.63], [3.771, 7.743, 5.252], [7.476, 1.032, 5.893], [4.103, 3.479, 12.43], [8.667, 5.42, 8.307], [1.31, 2.792, 12.377], [0.883, 1.203, 12.401], [7.212, 3.814, 9.868], [5.131, 8.196, 6.04], [0.41, 9.026, 12.087], [7.151, 5.95, 8.187], [3.136, 3.356, 7.196], [8.847, 7.56, 11.487], [9.757, 3.975, 6.284], [10.508, 6.861, 13.48], [4.71, 3.02, 7.168], [5.286, 3.09, 11.409], [1.551, 4.465, 9.31], [0.182, 9.459, 6.246], [2.316, 7.725, 5.949], [6.136, 0.165, 7.916], [9.752, 8.157, 5.909], [8.655, 4.036, 7.473], [6.038, 0.501, 6.356], [4.134, 6.796, 14.738], [9.465, 2.635, 5.479], [0.435, 4.966, 10.392], [4.958, 1.707, 6.23], [1.26, 6.576, 5.53], [10.224, 6.617, 6.094], [3.725, 9.002, 10.858], [5.139, 9.677, 14.455], [6.06, 2.718, 10.03], [4.076, 10.076, 17.057], [5.891, 5.716, 7.198], [1.317, 1.88, 8.497], [0.708, 3.971, 7.001], [6.273, 10.35, 9.486], [6.648, 9.196, 13.944], [0.189, 0.71, 8.656], [9.818, 6.382, 7.666], [6.729, 5.144, 13.06], [0.458, 9.828, 7.822], [9.933, 0.17, 5.531], [6.92, 9.349, 12.328], [9.016, 1.282, 6.247], [0.309, 3.767, 11.487], [6.062, 6.858, 6.024], [10.496, 0.314, 10.186], [9.345, 1.273, 7.868], [4.539, 5.926, 8.089], [3.482, 7.705, 9.878], [2.402, 7.455, 7.559], [9.527, 7.051, 15.856], [9.585, 5.311, 5.356], [0.975, 10.394, 11.418], [3.807, 5.062, 12.615], [4.741, 8.423, 7.61], [4.037, 8.409, 12.288], [10.457, 6.037, 14.903], [5.104, 2.772, 8.712], [7.405, 8.333, 11.168], [5.697, 9.625, 5.533], [1.774, 3.389, 8.066], [0.709, 6.443, 11.026], [5.662, 4.224, 6.598], [4.255, 2.992, 13.987], [3.788, 7.325, 8.366], [7.419, 9.21, 9.798], [4.316, 4.582, 22.967], [7.816, 9.834, 22.985], [6.066, 1.917, 21.87], [7.816, 0.802, 21.593], [2.576, 7.412, 19.678], [6.138, 9.815, 19.244], [6.068, 8.54, 23.354], [4.317, 3.329, 21.382], [7.82, 8.584, 21.4], [6.457, 5.226, 16.185], [1.958, 8.747, 15.251], [6.064, 5.729, 23.4], [6.063, 0.483, 23.406], [6.694, 1.244, 10.185], [6.023, 2.239, 19.812], [2.333, 6.137, 18.088], [4.422, 8.869, 19.254], [5.907, 6.327, 17.912], [5.748, 7.19, 19.721], [4.316, 0.801, 21.585], [9.45, 6.467, 17.991], [0.924, 3.424, 19.243], [4.315, 9.836, 22.982], [0.816, 0.803, 21.586], [0.816, 4.583, 22.972], [7.787, 3.232, 19.279], [4.318, 8.581, 21.398], [3.782, 8.54, 15.665], [7.814, 4.582, 22.97], [9.466, 4.762, 14.716], [2.566, 0.486, 23.403], [2.504, 1.124, 15.634], [2.751, 10.012, 19.41], [0.524, 5.161, 18.284], [2.568, 7.172, 21.879], [9.562, 3.29, 23.345], [7.78, 2.359, 17.461], [8.57, 9.794, 17.362], [4.3, 3.331, 19.302], [0.851, 9.068, 19.337], [9.569, 8.542, 23.356], [7.988, 9.058, 19.225], [9.632, 2.526, 19.703], [9.645, 10.006, 19.74], [7.816, 6.057, 21.587], [9.565, 1.92, 21.874], [7.58, 7.424, 17.804], [9.567, 7.173, 21.88], [2.568, 5.73, 23.4], [4.285, 2.346, 17.506], [0.955, 10.333, 17.671], [9.528, 7.456, 19.703], [2.563, 2.102, 19.648], [2.567, 3.29, 23.338], [0.811, 3.33, 21.388], [9.567, 0.485, 23.407], [2.566, 1.919, 21.868], [7.815, 3.33, 21.385], [6.351, 1.679, 15.408], [9.566, 5.73, 23.4], [0.818, 6.055, 21.586], [6.668, 7.593, 14.174], [0.816, 8.58, 21.398], [8.083, 0.75, 16.19], [0.816, 9.837, 22.981], [6.067, 7.172, 21.878], [6.065, 3.288, 23.339], [2.655, 0.888, 17.794], [8.388, 4.95, 18.574], [5.866, 4.466, 18.686], [4.317, 6.055, 21.581], [2.566, 8.542, 23.352], [1.388, 3.413, 13.871], [2.783, 2.818, 11.724], [0.115, 9.233, 16.114], [4.25, 7.563, 17.528], [2.451, 10.04, 10.885], [9.896, 0.885, 15.448], [5.079, 6.714, 12.837], [2.708, 4.662, 19.425], [3.718, 5.102, 17.0], [1.261, 2.584, 17.47], [7.828, 9.918, 14.701], [6.421, 7.035, 11.034], [6.014, 3.284, 16.674], [7.704, 5.87, 14.738], [1.367, 5.732, 15.602], [0.753, 7.725, 17.738], [4.434, 1.127, 15.095], [7.499, 5.216, 11.236], [3.2, 4.934, 14.932], [0.811, 2.305, 15.491]]}, "run_times": ["melt and quench of 2 cells with the learned potential PET-MAD, 64 runs (164 atoms): 2,206 to 5,253 s each on 4 vCPUs (AMD EPYC, Intel Xeon).", "r²SCAN relaxation, 128 runs (164 atoms): 121 to 874 s each on 16 vCPUs (AMD EPYC, Intel Xeon).", "HSE06 single point, 4 runs (164 atoms): 380 to 559 s each on 16 vCPUs (AMD EPYC)."]}